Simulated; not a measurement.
{"formula": "RuRh4Pt5", "space_group": "P4/mmm", "property": "magnetic moments under pressure", "method": {"name": "r²SCAN, from cells of slightly less and more volume with the shape and atoms relaxed, at 0 K", "program": "dft", "known_error": "In our tests of r²SCAN on three strongly magnetic metals, the net moment's fall with pressure was within 12% of the measured one in two of them, but three times too small in YFe₂, and in 29 crystals whose d ln m/d ln V was 1 or more, another meta-GGA found no magnetic order in half, and typically differed by a factor of two in the rest."}, "notes": ["The values leave out spin–orbit coupling."], "caution": "The crystal's structure or ground state is in some doubt; see the notes after the results.", "structure": {"cell": {"a": 2.733, "c": 19.388}, "sites": [["Ru", "1a", 0, 0, 0], ["Rh", "2g", 0, 0, 0.2001], ["Rh", "2g", 0, 0, 0.3997], ["Pt", "1d", 0.5, 0.5, 0.5], ["Pt", "2h", 0.5, 0.5, 0.0981], ["Pt", "2h", 0.5, 0.5, 0.2998]], "relaxed_in": "r²SCAN", "starting_structure": "a calculated one from the Alexandria database"}, "values": {"log_moment_slope_with_log_volume": 20.4, "hydrostatic_bulk_modulus_GPa": 261}, "ground_state": {"method": "r²SCAN", "program": "dft", "energy_above_hull_meV_per_atom": 26, "magnetic_order": "ferromagnetic", "kind_of_order_is_decided_in_this_method": false}, "notes_on_the_results": {"notes": ["With 2% less and more volume (steps of 0.02 in ln V), and the shape and atoms relaxed, in the same magnetic order, the pressure changes by +5.61 and −4.84 GPa, which is a bulk modulus of 261 GPa. Each 1% of volume changes a by 0.29% and c by 0.41%.", "The integral of the spin density's size, which is 0.28 μB per atom, changes by −39.97% when squeezed and by +41.69% when stretched, so d ln m/d ln V is 20.42. The net moment changes by −0.819 and +0.780 μB per formula unit.", "The remaining notes are on the crystal's structure and ground state.", "The magnetic order is undecided, since the lowest states are too close to rank with confidence. DFT often gives a metal weak moments that the real one lacks, so this one's may not be real.", "The ground state leaves out spin–orbit coupling, which is strong on Rh, and can change or remove the moments, and with them the order and any gap."]}, "run_times": {"this_property": ["r²SCAN relaxation in a fixed cell, 6 runs (10 atoms, 676 k-points, spin-polarised): from 38 s (2 steps) to 80 s (3 steps) on 16 vCPUs (Intel Xeon), summing to 6.2 min."]}}